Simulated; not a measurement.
{"material": "amorphous Ga₀.₅Mg₀.₅O₀.₉₁N₀.₂₃ on 4H-SiC", "family": "amorphous insulators on GaN and silicon carbide", "design": {"channel": "4H-SiC", "host": "Ga", "guest": "Mg", "share": 0.5, "nitrogen": 0.2}, "what": "one periodic stack of amorphous Ga₀.₅Mg₀.₅O₀.₉₁N₀.₂₃ and 4H-SiC(0001), with two interfaces", "formula": "Ga29Mg29C120H24N15O62Si120", "method": "Quenched from the melt with the learned potential PET-MAD, and partly relaxed in r²SCAN with the channel's inner planes held. The barriers use this stack's line-up, HSE06 edges for the channel, and dielectric-dependent PBE0 edges for the vibrating glass. The channel is two mirrored halves, whose backs are capped with hydrogen and face each other across a gap.", "check_against_measurements": {"summary": "Barriers for holes were compared with 18 photoemission values from three groups, mostly of simple oxides on GaN. A change of insulator within one group's values was 0.63 eV off, against 1.03 eV for predicting no change, but among the metal oxides alone it was hardly better than predicting no change. Barriers for electrons failed the same check (1.6 eV off, no better than no change), and oxynitrides, the interface's own dipole and the other properties are unchecked.", "properties": {"barrier for holes": {"bar": "missed, with an error in a change of 0.63 eV, where 0.5 was allowed and predicting no change gives 1.03", "least_change_taken_as_resolved": "0.65 eV"}}, "failed": {"barrier for electrons": "an error in a change of 1.63 eV, against a bar of 0.50 and 1.60 for predicting no change"}}, "known_limit": "Against 12 measured cases on GaN and SiC, ten of this method's conduction edges were within about 0.8 eV, as often high as low. MgO's was about 3 eV too low, and that of an oxide of Al and Ti 1.5 eV too high. So a change in the barrier for electrons between insulators was no better than predicting none.", "caveats": ["By our own rule, a cell is partly crystallised if its cations' strongest Bragg peak is over half a perfect crystal's. Glassy ones have 0.15 to 0.4 of it, and some lie between.", "The hybrid's gaps of these glasses can miss those of real films by about 2 eV either way. Silica's is 9.9 eV against a measured 8.9 (Afanas'ev and Stesmans, 2000), and MgO's barriers on GaN are 2.3 eV for holes and 0.1 for electrons, against a measured 1.2 and 2.8 (Supardan and colleagues, 2019)."], "why_null": "On GaN, this method put the conduction edge about 3 eV too low for MgO, and 1.5 eV too high for an oxide of Al and Ti, so it gives no barrier for electrons for insulators like those.", "quench_ps": 13.8, "partly_crystallised": false, "strongest_bragg_peak_of_the_cations": 0.372, "barriers_ev": {"electrons": null, "holes": 1.973}, "r2scan_gap_at_one_k_point_ev": 1.547, "largest_force_left_ev_angstrom": 0.047, "structure_from_learned_potential": {"lattice_angstrom": [[9.228, 5.328, 0.0], [-9.228, 5.328, 0.0], [0.0, 0.0, 45.975]], "sites_fractional": [["Si", 0.9966, 0.5005, 0.5968], ["Si", 0.1626, 0.8353, 0.5952], ["Si", 0.9952, 0.0018, 0.5971], ["Si", 0.1633, 0.3341, 0.5969], ["Si", 0.3303, 0.6678, 0.5951], ["Si", 0.3284, 0.1663, 0.5958], ["Si", 0.4975, 0.5005, 0.5955], ["Si", 0.6633, 0.8344, 0.5958], ["Si", 0.4961, 0.0007, 0.5957], ["Si", 0.6631, 0.3356, 0.5964], ["Si", 0.8288, 0.6675, 0.5966], ["Si", 0.8311, 0.1677, 0.5964], ["C", 0.1632, 0.6671, 0.5825], ["C", 0.3305, 0.0011, 0.5819], ["C", 0.1635, 0.1682, 0.5826], ["C", 0.3306, 0.5003, 0.5826], ["C", 0.4974, 0.8343, 0.582], ["C", 0.4965, 0.3337, 0.5825], ["C", 0.6636, 0.6675, 0.5824], ["C", 0.8293, 0.0009, 0.5825], ["C", 0.6646, 0.1686, 0.5829], ["C", 0.8306, 0.5013, 0.5828], ["C", 0.9952, 0.8339, 0.5826], ["C", 0.9976, 0.3343, 0.5829], ["Si", 0.1658, 0.6665, 0.5413], ["Si", 0.3327, 0.0002, 0.5411], ["Si", 0.166, 0.1669, 0.5416], ["Si", 0.3327, 0.4996, 0.5413], ["Si", 0.4997, 0.8336, 0.5411], ["Si", 0.4993, 0.3333, 0.5413], ["Si", 0.6664, 0.6669, 0.5413], ["Si", 0.8328, 0.0002, 0.5415], ["Si", 0.6666, 0.1671, 0.5416], ["Si", 0.8331, 0.5003, 0.5416], ["Si", 0.999, 0.8334, 0.5415], ["Si", 0.9996, 0.3333, 0.5416], ["C", 0.1667, 0.5, 0.5277], ["C", 0.3333, 0.8333, 0.5277], ["C", 0.1667, 1.0, 0.5277], ["C", 0.3333, 0.3333, 0.5277], ["C", 0.5, 0.6667, 0.5277], ["C", 0.5, 0.1667, 0.5277], ["C", 0.6667, 0.5, 0.5277], ["C", 0.8333, 0.8333, 0.5277], ["C", 0.6667, 1.0, 0.5277], ["C", 0.8333, 0.3333, 0.5277], ["C", 0.0, 0.6667, 0.5277], ["C", 0.0, 0.1667, 0.5277], ["Si", 0.1667, 0.5, 0.4865], ["Si", 0.3333, 0.8333, 0.4865], ["Si", 0.1667, 1.0, 0.4865], ["Si", 0.3333, 0.3333, 0.4865], ["Si", 0.5, 0.6667, 0.4865], ["Si", 0.5, 0.1667, 0.4865], ["Si", 0.6667, 0.5, 0.4865], ["Si", 0.8333, 0.8333, 0.4865], ["Si", 0.6667, 1.0, 0.4865], ["Si", 0.8333, 0.3333, 0.4865], ["Si", 0.0, 0.6667, 0.4865], ["Si", 0.0, 0.1667, 0.4865], ["C", 0.1667, 0.6667, 0.4728], ["C", 0.3333, 0.0, 0.4728], ["C", 0.1667, 0.1667, 0.4728], ["C", 0.3333, 0.5, 0.4728], ["C", 0.5, 0.8333, 0.4728], ["C", 0.5, 0.3333, 0.4728], ["C", 0.6667, 0.6667, 0.4728], ["C", 0.8333, 0.0, 0.4728], ["C", 0.6667, 0.1667, 0.4728], ["C", 0.8333, 0.5, 0.4728], ["C", 0.0, 0.8333, 0.4728], ["C", 0.0, 0.3333, 0.4728], ["Si", 0.1667, 0.6667, 0.4318], ["Si", 0.3333, 0.0, 0.4318], ["Si", 0.1667, 0.1667, 0.4318], ["Si", 0.3333, 0.5, 0.4318], ["Si", 0.5, 0.8333, 0.4318], ["Si", 0.5, 0.3333, 0.4318], ["Si", 0.6667, 0.6667, 0.4318], ["Si", 0.8333, 0.0, 0.4318], ["Si", 0.6667, 0.1667, 0.4318], ["Si", 0.8333, 0.5, 0.4318], ["Si", 0.0, 0.8333, 0.4318], ["Si", 0.0, 0.3333, 0.4318], ["C", 1.0, 0.5, 0.4182], ["C", 0.1667, 0.8333, 0.4182], ["C", 0.0, 0.0, 0.4182], ["C", 0.1667, 0.3333, 0.4182], ["C", 0.3333, 0.6667, 0.4182], ["C", 0.3333, 0.1667, 0.4182], ["C", 0.5, 0.5, 0.4182], ["C", 0.6667, 0.8333, 0.4182], ["C", 0.5, 1.0, 0.4182], ["C", 0.6667, 0.3333, 0.4182], ["C", 0.8333, 0.6667, 0.4182], ["C", 0.8333, 0.1667, 0.4182], ["Si", 1.0, 0.5, 0.377], ["Si", 0.1667, 0.8333, 0.377], ["Si", 0.0, 0.0, 0.377], ["Si", 0.1667, 0.3333, 0.377], ["Si", 0.3333, 0.6667, 0.377], ["Si", 0.3333, 0.1667, 0.377], ["Si", 0.5, 0.5, 0.377], ["Si", 0.6667, 0.8333, 0.377], ["Si", 0.5, 1.0, 0.377], ["Si", 0.6667, 0.3333, 0.377], ["Si", 0.8333, 0.6667, 0.377], ["Si", 0.8333, 0.1667, 0.377], ["C", 0.1667, 0.6667, 0.3633], ["C", 0.3333, 0.0, 0.3633], ["C", 0.1667, 0.1667, 0.3633], ["C", 0.3333, 0.5, 0.3633], ["C", 0.5, 0.8333, 0.3633], ["C", 0.5, 0.3333, 0.3633], ["C", 0.6667, 0.6667, 0.3633], ["C", 0.8333, 0.0, 0.3633], ["C", 0.6667, 0.1667, 0.3633], ["C", 0.8333, 0.5, 0.3633], ["C", 0.0, 0.8333, 0.3633], ["C", 0.0, 0.3333, 0.3633], ["H", 0.1667, 0.6667, 0.34], ["H", 0.3333, 0.0, 0.34], ["H", 0.1667, 0.1667, 0.34], ["H", 0.3333, 0.5, 0.34], ["H", 0.5, 0.8333, 0.34], ["H", 0.5, 0.3333, 0.34], ["H", 0.6667, 0.6667, 0.34], ["H", 0.8333, 0.0, 0.34], ["H", 0.6667, 0.1667, 0.34], ["H", 0.8333, 0.5, 0.34], ["H", 0.0, 0.8333, 0.34], ["H", 0.0, 0.3333, 0.34], ["Si", 0.0049, 0.5031, 0.0001], ["Si", 0.1722, 0.8356, 1.0], ["Si", 0.0026, 0.0055, 0.0001], ["Si", 0.1703, 0.3399, 0.9969], ["Si", 0.3381, 0.6717, 0.9998], ["Si", 0.3385, 0.1704, 0.9985], ["Si", 0.5036, 0.4984, 0.0015], ["Si", 0.6702, 0.8349, 0.0012], ["Si", 0.5037, 0.004, 0.9995], ["Si", 0.6667, 0.3332, 0.9991], ["Si", 0.8338, 0.6667, 0.0003], ["Si", 0.8351, 0.1689, 0.0001], ["C", 0.17, 0.6687, 0.0139], ["C", 0.3367, 0.0027, 0.0132], ["C", 0.1711, 0.1725, 0.0122], ["C", 0.3357, 0.5031, 0.0129], ["C", 0.5028, 0.837, 0.0135], ["C", 0.5027, 0.3322, 0.0146], ["C", 0.6698, 0.6679, 0.0145], ["C", 0.8358, 0.0027, 0.0143], ["C", 0.6685, 0.1686, 0.0135], ["C", 0.8355, 0.5006, 0.0129], ["C", 0.0025, 0.8353, 0.0128], ["C", 0.0032, 0.3357, 0.013], ["Si", 0.1673, 0.6669, 0.0548], ["Si", 0.3341, 0.0008, 0.0544], ["Si", 0.1678, 0.1685, 0.0539], ["Si", 0.3329, 0.5001, 0.0543], ["Si", 0.5001, 0.834, 0.0547], ["Si", 0.5002, 0.3325, 0.0549], ["Si", 0.6674, 0.6669, 0.0551], ["Si", 0.8339, 0.0006, 0.055], ["Si", 0.6666, 0.1669, 0.0546], ["Si", 0.8334, 0.4998, 0.0545], ["Si", 0.0004, 0.8337, 0.0544], ["Si", 0.001, 0.3337, 0.0543], ["C", 0.1667, 0.5, 0.0683], ["C", 0.3333, 0.8333, 0.0683], ["C", 0.1667, 1.0, 0.0683], ["C", 0.3333, 0.3333, 0.0683], ["C", 0.5, 0.6667, 0.0683], ["C", 0.5, 0.1667, 0.0683], ["C", 0.6667, 0.5, 0.0683], ["C", 0.8333, 0.8333, 0.0683], ["C", 0.6667, 1.0, 0.0683], ["C", 0.8333, 0.3333, 0.0683], ["C", 0.0, 0.6667, 0.0683], ["C", 0.0, 0.1667, 0.0683], ["Si", 0.1667, 0.5, 0.1095], ["Si", 0.3333, 0.8333, 0.1095], ["Si", 0.1667, 1.0, 0.1095], ["Si", 0.3333, 0.3333, 0.1095], ["Si", 0.5, 0.6667, 0.1095], ["Si", 0.5, 0.1667, 0.1095], ["Si", 0.6667, 0.5, 0.1095], ["Si", 0.8333, 0.8333, 0.1095], ["Si", 0.6667, 1.0, 0.1095], ["Si", 0.8333, 0.3333, 0.1095], ["Si", 0.0, 0.6667, 0.1095], ["Si", 0.0, 0.1667, 0.1095], ["C", 0.1667, 0.6667, 0.1233], ["C", 0.3333, 0.0, 0.1233], ["C", 0.1667, 0.1667, 0.1233], ["C", 0.3333, 0.5, 0.1233], ["C", 0.5, 0.8333, 0.1233], ["C", 0.5, 0.3333, 0.1233], ["C", 0.6667, 0.6667, 0.1233], ["C", 0.8333, 0.0, 0.1233], ["C", 0.6667, 0.1667, 0.1233], ["C", 0.8333, 0.5, 0.1233], ["C", 0.0, 0.8333, 0.1233], ["C", 0.0, 0.3333, 0.1233], ["Si", 0.1667, 0.6667, 0.1643], ["Si", 0.3333, 0.0, 0.1643], ["Si", 0.1667, 0.1667, 0.1643], ["Si", 0.3333, 0.5, 0.1643], ["Si", 0.5, 0.8333, 0.1643], ["Si", 0.5, 0.3333, 0.1643], ["Si", 0.6667, 0.6667, 0.1643], ["Si", 0.8333, 0.0, 0.1643], ["Si", 0.6667, 0.1667, 0.1643], ["Si", 0.8333, 0.5, 0.1643], ["Si", 0.0, 0.8333, 0.1643], ["Si", 0.0, 0.3333, 0.1643], ["C", 1.0, 0.5, 0.1779], ["C", 0.1667, 0.8333, 0.1779], ["C", 0.0, 0.0, 0.1779], ["C", 0.1667, 0.3333, 0.1779], ["C", 0.3333, 0.6667, 0.1779], ["C", 0.3333, 0.1667, 0.1779], ["C", 0.5, 0.5, 0.1779], ["C", 0.6667, 0.8333, 0.1779], ["C", 0.5, 1.0, 0.1779], ["C", 0.6667, 0.3333, 0.1779], ["C", 0.8333, 0.6667, 0.1779], ["C", 0.8333, 0.1667, 0.1779], ["Si", 1.0, 0.5, 0.2191], ["Si", 0.1667, 0.8333, 0.2191], ["Si", 0.0, 0.0, 0.2191], ["Si", 0.1667, 0.3333, 0.2191], ["Si", 0.3333, 0.6667, 0.2191], ["Si", 0.3333, 0.1667, 0.2191], ["Si", 0.5, 0.5, 0.2191], ["Si", 0.6667, 0.8333, 0.2191], ["Si", 0.5, 1.0, 0.2191], ["Si", 0.6667, 0.3333, 0.2191], ["Si", 0.8333, 0.6667, 0.2191], ["Si", 0.8333, 0.1667, 0.2191], ["C", 0.1667, 0.6667, 0.2328], ["C", 0.3333, 0.0, 0.2328], ["C", 0.1667, 0.1667, 0.2328], ["C", 0.3333, 0.5, 0.2328], ["C", 0.5, 0.8333, 0.2328], ["C", 0.5, 0.3333, 0.2328], ["C", 0.6667, 0.6667, 0.2328], ["C", 0.8333, 0.0, 0.2328], ["C", 0.6667, 0.1667, 0.2328], ["C", 0.8333, 0.5, 0.2328], ["C", 0.0, 0.8333, 0.2328], ["C", 0.0, 0.3333, 0.2328], ["H", 0.1667, 0.6667, 0.2561], ["H", 0.3333, 0.0, 0.2561], ["H", 0.1667, 0.1667, 0.2561], ["H", 0.3333, 0.5, 0.2561], ["H", 0.5, 0.8333, 0.2561], ["H", 0.5, 0.3333, 0.2561], ["H", 0.6667, 0.6667, 0.2561], ["H", 0.8333, 0.0, 0.2561], ["H", 0.6667, 0.1667, 0.2561], ["H", 0.8333, 0.5, 0.2561], ["H", 0.0, 0.8333, 0.2561], ["H", 0.0, 0.3333, 0.2561], ["O", 0.8313, 0.0165, 0.6846], ["N", 0.0475, 0.8658, 0.9069], ["Ga", 0.9039, 0.9002, 0.8935], ["Mg", 0.9799, 0.3196, 0.7843], ["Mg", 0.5106, 0.1761, 0.939], ["Mg", 0.8313, 0.8401, 0.6614], ["Mg", 0.1356, 0.0829, 0.7139], ["O", 0.8311, 0.1678, 0.6325], ["Mg", 0.1346, 0.1172, 0.7736], ["O", 0.2983, 0.2705, 0.7334], ["Mg", 0.116, 0.6273, 0.7522], ["Mg", 0.6799, 0.9909, 0.9446], ["Mg", 0.3255, 0.2627, 0.8642], ["O", 0.8094, 0.5003, 0.6776], ["O", 0.6478, 0.6672, 0.6787], ["N", 0.1639, 0.9422, 0.74], ["O", 0.8519, 0.9625, 0.8586], ["N", 0.9764, 0.665, 0.73], ["O", 0.4597, 0.6024, 0.7505], ["Mg", 0.5133, 0.6954, 0.7081], ["Ga", 0.8091, 0.0351, 0.726], ["O", 0.4475, 0.177, 0.849], ["Ga", 0.2798, 0.4268, 0.7462], ["O", 0.3132, 0.2312, 0.9062], ["Ga", 0.0134, 0.14, 0.839], ["O", 0.2813, 0.0673, 0.7951], ["O", 0.8323, 0.6637, 0.9636], ["Mg", 0.2364, 0.5133, 0.8647], ["O", 0.3312, 0.6817, 0.9637], ["O", 0.174, 0.3261, 0.7794], ["O", 0.8316, 0.1607, 0.9647], ["O", 0.6693, 0.8309, 0.9659], ["Mg", 0.0699, 0.6934, 0.8928], ["Mg", 0.354, 0.3544, 0.9411], ["O", 0.4621, 0.556, 0.919], ["O", 0.0007, 0.0061, 0.9645], ["O", 0.3319, 0.6696, 0.6311], ["O", 0.7857, 0.7419, 0.7675], ["N", 0.1794, 0.32, 0.847], ["O", 0.4934, 0.8321, 0.6786], ["O", 0.8043, 0.6688, 0.8245], ["O", 0.9945, 0.3322, 0.6779], ["N", 0.5864, 0.1451, 0.7917], ["N", 0.2153, 0.6209, 0.906], ["Ga", 0.7425, 0.3969, 0.8808], ["Ga", 0.4722, 0.2124, 0.8087], ["N", 0.9922, 0.0047, 0.6337], ["Mg", 0.9919, 0.1625, 0.9437], ["Ga", 0.6502, 0.5044, 0.6592], ["O", 0.1752, 0.8365, 0.9643], ["O", 0.5141, 0.492, 0.967], ["Ga", 0.6835, 0.0984, 0.8177], ["Mg", 0.3079, 0.4253, 0.8124], ["Mg", 0.4896, 0.1645, 0.6567], ["Ga", 0.9561, 0.8193, 0.7479], ["Mg", 0.5015, 0.9958, 0.7039], ["O", 0.0137, 0.0029, 0.8089], ["Ga", 0.2168, 0.0364, 0.8999], ["Mg", 0.0084, 0.842, 0.9494], ["O", 0.1609, 0.8383, 0.6308], ["Ga", 0.3298, 0.9808, 0.762], ["O", 0.1631, 0.0532, 0.8599], ["Ga", 0.5, 0.7964, 0.7673], ["O", 0.7428, 0.7347, 0.9067], ["Mg", 0.647, 0.6631, 0.9457], ["O", 0.9946, 0.5019, 0.6325], ["O", 0.8849, 0.5241, 0.9039], ["Ga", 0.1566, 0.0056, 0.6539], ["Ga", 0.4747, 0.288, 0.7191], ["Mg", 0.8075, 0.8392, 0.8054], ["Ga", 0.587, 0.5999, 0.8869], ["O", 0.6067, 0.8964, 0.7339], ["O", 0.3673, 0.9943, 0.9061], ["Ga", 0.1747, 0.5194, 0.9436], ["N", 0.4981, 0.4078, 0.8046], ["O", 0.3129, 0.9878, 0.6801], ["Mg", 0.8114, 0.3237, 0.6584], ["Ga", 0.4193, 0.6962, 0.904], ["O", 0.6444, 0.1543, 0.6796], ["Ga", 0.4923, 0.6744, 0.654], ["O", 0.5966, 0.449, 0.8712], ["O", 0.8801, 0.1742, 0.8156], ["O", 0.8544, 0.043, 0.9117], ["N", 0.6438, 0.4133, 0.7395], ["O", 0.469, 0.1106, 0.7342], ["Mg", 0.3374, 0.8531, 0.9405], ["Ga", 0.982, 0.3399, 0.7165], ["Mg", 0.6656, 0.2334, 0.7529], ["O", 0.1629, 0.3401, 0.6327], ["Mg", 0.8392, 0.4922, 0.9453], ["Mg", 0.6121, 0.5447, 0.7674], ["N", 0.5878, 0.9879, 0.8523], ["Ga", 0.8019, 0.5227, 0.7171], ["O", 0.5088, 0.0077, 0.9629], ["N", 0.8516, 0.222, 0.7433], ["N", 0.1211, 0.7639, 0.834], ["O", 0.6559, 0.8314, 0.6319], ["O", 0.4989, 0.5041, 0.6319], ["O", 0.1572, 0.6849, 0.6797], ["Mg", 0.325, 0.8334, 0.6553], ["Ga", 0.6472, 0.4873, 0.8314], ["Mg", 0.663, 0.0037, 0.6571], ["O", 0.0152, 0.854, 0.6798], ["O", 0.4903, 0.3336, 0.6794], ["O", 0.0117, 0.5103, 0.9639], ["O", 0.6423, 0.2196, 0.8989], ["N", 0.1699, 0.3497, 0.9585], ["O", 0.3269, 0.1632, 0.6317], ["Ga", 0.4977, 0.0773, 0.8747], ["O", 0.6703, 0.3318, 0.9633], ["Ga", 0.1348, 0.8153, 0.7042], ["O", 0.4924, 0.9988, 0.6311], ["Mg", 0.9893, 0.6651, 0.6552], ["Mg", 0.3245, 0.3469, 0.6605], ["Ga", 0.71, 0.9824, 0.8827], ["Mg", 0.1678, 0.5157, 0.6608], ["Ga", 0.1458, 0.9517, 0.827], ["O", 0.7959, 0.4286, 0.8406], ["O", 0.9635, 0.0151, 0.7407], ["O", 0.6565, 0.3387, 0.6322], ["N", 0.32, 0.7971, 0.7707], ["Ga", 0.2193, 0.7108, 0.8064], ["O", 0.1577, 0.169, 0.677], ["O", 0.5567, 0.8882, 0.9111], ["Ga", 0.939, 0.6022, 0.8224], ["O", 0.3553, 0.1817, 0.9632], ["O", 0.1505, 0.4828, 0.733], ["O", 0.3167, 0.6265, 0.8221], ["Ga", 0.9931, 0.1605, 0.6573], ["O", 0.0291, 0.5396, 0.7924], ["O", 0.6126, 0.8379, 0.8017], ["N", 0.4745, 0.6565, 0.8661], ["O", 0.8197, 0.6635, 0.6326], ["Ga", 0.5038, 0.7832, 0.8365], ["O", 0.3522, 0.5322, 0.6796]]}, "structure_after_r2scan": {"lattice_angstrom": [[9.228, 5.328, 0.0], [-9.228, 5.328, 0.0], [0.0, 0.0, 45.975]], "sites_fractional": [["Si", 0.9969, 0.4982, 0.5968], ["Si", 0.163, 0.8333, 0.5952], ["Si", 0.9957, 0.9996, 0.597], ["Si", 0.1637, 0.3323, 0.5968], ["Si", 0.3307, 0.6659, 0.5952], ["Si", 0.3288, 0.1645, 0.5959], ["Si", 0.4978, 0.4987, 0.5955], ["Si", 0.6635, 0.8324, 0.5958], ["Si", 0.4964, 0.9987, 0.5959], ["Si", 0.6634, 0.3337, 0.5963], ["Si", 0.8293, 0.6656, 0.5965], ["Si", 0.8313, 0.1656, 0.5963], ["C", 0.1637, 0.6655, 0.5827], ["C", 0.3307, 0.9994, 0.5821], ["C", 0.1639, 0.1664, 0.5826], ["C", 0.3311, 0.4988, 0.5828], ["C", 0.4976, 0.8326, 0.5822], ["C", 0.4967, 0.332, 0.5827], ["C", 0.6639, 0.6658, 0.5826], ["C", 0.8296, 0.999, 0.5826], ["C", 0.6647, 0.1669, 0.5831], ["C", 0.8309, 0.4996, 0.5829], ["C", 0.9959, 0.8323, 0.5827], ["C", 0.9978, 0.3325, 0.5829], ["Si", 0.1659, 0.6663, 0.5414], ["Si", 0.3328, 0.9999, 0.5412], ["Si", 0.1661, 0.1666, 0.5416], ["Si", 0.3328, 0.4994, 0.5414], ["Si", 0.4997, 0.8333, 0.5412], ["Si", 0.4993, 0.3329, 0.5414], ["Si", 0.6664, 0.6666, 0.5413], ["Si", 0.8327, 0.9998, 0.5415], ["Si", 0.6665, 0.1668, 0.5416], ["Si", 0.8331, 0.4999, 0.5416], ["Si", 0.999, 0.8331, 0.5415], ["Si", 0.9996, 0.333, 0.5416], ["C", 0.1667, 0.5, 0.5277], ["C", 0.3333, 0.8333, 0.5277], ["C", 0.1667, 1.0, 0.5277], ["C", 0.3333, 0.3333, 0.5277], ["C", 0.5, 0.6667, 0.5277], ["C", 0.5, 0.1667, 0.5277], ["C", 0.6667, 0.5, 0.5277], ["C", 0.8333, 0.8333, 0.5277], ["C", 0.6667, 1.0, 0.5277], ["C", 0.8333, 0.3333, 0.5277], ["C", 0.0, 0.6667, 0.5277], ["C", 0.0, 0.1667, 0.5277], ["Si", 0.1667, 0.5, 0.4865], ["Si", 0.3333, 0.8333, 0.4865], ["Si", 0.1667, 1.0, 0.4865], ["Si", 0.3333, 0.3333, 0.4865], ["Si", 0.5, 0.6667, 0.4865], ["Si", 0.5, 0.1667, 0.4865], ["Si", 0.6667, 0.5, 0.4865], ["Si", 0.8333, 0.8333, 0.4865], ["Si", 0.6667, 1.0, 0.4865], ["Si", 0.8333, 0.3333, 0.4865], ["Si", 0.0, 0.6667, 0.4865], ["Si", 0.0, 0.1667, 0.4865], ["C", 0.1667, 0.6667, 0.4728], ["C", 0.3333, 0.0, 0.4728], ["C", 0.1667, 0.1667, 0.4728], ["C", 0.3333, 0.5, 0.4728], ["C", 0.5, 0.8333, 0.4728], ["C", 0.5, 0.3333, 0.4728], ["C", 0.6667, 0.6667, 0.4728], ["C", 0.8333, 0.0, 0.4728], ["C", 0.6667, 0.1667, 0.4728], ["C", 0.8333, 0.5, 0.4728], ["C", 0.0, 0.8333, 0.4728], ["C", 0.0, 0.3333, 0.4728], ["Si", 0.1667, 0.6667, 0.4318], ["Si", 0.3333, 0.0, 0.4318], ["Si", 0.1667, 0.1667, 0.4318], ["Si", 0.3333, 0.5, 0.4318], ["Si", 0.5, 0.8333, 0.4318], ["Si", 0.5, 0.3333, 0.4318], ["Si", 0.6667, 0.6667, 0.4318], ["Si", 0.8333, 0.0, 0.4318], ["Si", 0.6667, 0.1667, 0.4318], ["Si", 0.8333, 0.5, 0.4318], ["Si", 0.0, 0.8333, 0.4318], ["Si", 0.0, 0.3333, 0.4318], ["C", 1.0, 0.5, 0.4182], ["C", 0.1667, 0.8333, 0.4182], ["C", 0.0, 0.0, 0.4182], ["C", 0.1667, 0.3333, 0.4182], ["C", 0.3333, 0.6667, 0.4182], ["C", 0.3333, 0.1667, 0.4182], ["C", 0.5, 0.5, 0.4182], ["C", 0.6667, 0.8333, 0.4182], ["C", 0.5, 1.0, 0.4182], ["C", 0.6667, 0.3333, 0.4182], ["C", 0.8333, 0.6667, 0.4182], ["C", 0.8333, 0.1667, 0.4182], ["Si", 1.0, 0.5, 0.377], ["Si", 0.1667, 0.8333, 0.377], ["Si", 0.0, 0.0, 0.377], ["Si", 0.1667, 0.3333, 0.377], ["Si", 0.3333, 0.6667, 0.377], ["Si", 0.3333, 0.1667, 0.377], ["Si", 0.5, 0.5, 0.377], ["Si", 0.6667, 0.8333, 0.377], ["Si", 0.5, 1.0, 0.377], ["Si", 0.6667, 0.3333, 0.377], ["Si", 0.8333, 0.6667, 0.377], ["Si", 0.8333, 0.1667, 0.377], ["C", 0.1667, 0.6667, 0.3633], ["C", 0.3333, 0.0, 0.3633], ["C", 0.1667, 0.1667, 0.3633], ["C", 0.3333, 0.5, 0.3633], ["C", 0.5, 0.8333, 0.3633], ["C", 0.5, 0.3333, 0.3633], ["C", 0.6667, 0.6667, 0.3633], ["C", 0.8333, 0.0, 0.3633], ["C", 0.6667, 0.1667, 0.3633], ["C", 0.8333, 0.5, 0.3633], ["C", 0.0, 0.8333, 0.3633], ["C", 0.0, 0.3333, 0.3633], ["H", 0.1667, 0.6667, 0.34], ["H", 0.3333, 0.0, 0.34], ["H", 0.1667, 0.1667, 0.34], ["H", 0.3333, 0.5, 0.34], ["H", 0.5, 0.8333, 0.34], ["H", 0.5, 0.3333, 0.34], ["H", 0.6667, 0.6667, 0.34], ["H", 0.8333, 0.0, 0.34], ["H", 0.6667, 0.1667, 0.34], ["H", 0.8333, 0.5, 0.34], ["H", 0.0, 0.8333, 0.34], ["H", 0.0, 0.3333, 0.34], ["Si", 0.0046, 0.5012, 0.0003], ["Si", 0.1721, 0.8338, 0.0002], ["Si", 0.0021, 0.0031, 0.0003], ["Si", 0.1694, 0.3366, 0.9972], ["Si", 0.3373, 0.6691, 0.0], ["Si", 0.3378, 0.1682, 0.9989], ["Si", 0.5028, 0.4966, 0.0015], ["Si", 0.6694, 0.8326, 0.0011], ["Si", 0.5035, 0.002, 0.9997], ["Si", 0.6658, 0.3313, 0.9992], ["Si", 0.8332, 0.665, 0.0005], ["Si", 0.8343, 0.1667, 0.9999], ["C", 0.1697, 0.667, 0.014], ["C", 0.3366, 0.001, 0.0133], ["C", 0.1703, 0.17, 0.0124], ["C", 0.3352, 0.5011, 0.0129], ["C", 0.5024, 0.8351, 0.0134], ["C", 0.5021, 0.331, 0.0146], ["C", 0.669, 0.6662, 0.0144], ["C", 0.8353, 0.0009, 0.0142], ["C", 0.6683, 0.1671, 0.0133], ["C", 0.8351, 0.499, 0.0128], ["C", 0.0023, 0.8335, 0.0128], ["C", 0.0023, 0.3338, 0.0129], ["Si", 0.1672, 0.6666, 0.0548], ["Si", 0.3342, 0.0005, 0.0545], ["Si", 0.1676, 0.1681, 0.054], ["Si", 0.3328, 0.4997, 0.0543], ["Si", 0.5001, 0.8337, 0.0547], ["Si", 0.5002, 0.3323, 0.0549], ["Si", 0.6672, 0.6666, 0.0551], ["Si", 0.8337, 0.0003, 0.0548], ["Si", 0.6666, 0.1666, 0.0545], ["Si", 0.8332, 0.4994, 0.0545], ["Si", 0.0003, 0.8333, 0.0545], ["Si", 0.0007, 0.3332, 0.0543], ["C", 0.1667, 0.5, 0.0683], ["C", 0.3333, 0.8333, 0.0683], ["C", 0.1667, 1.0, 0.0683], ["C", 0.3333, 0.3333, 0.0683], ["C", 0.5, 0.6667, 0.0683], ["C", 0.5, 0.1667, 0.0683], ["C", 0.6667, 0.5, 0.0683], ["C", 0.8333, 0.8333, 0.0683], ["C", 0.6667, 1.0, 0.0683], ["C", 0.8333, 0.3333, 0.0683], ["C", 0.0, 0.6667, 0.0683], ["C", 0.0, 0.1667, 0.0683], ["Si", 0.1667, 0.5, 0.1095], ["Si", 0.3333, 0.8333, 0.1095], ["Si", 0.1667, 1.0, 0.1095], ["Si", 0.3333, 0.3333, 0.1095], ["Si", 0.5, 0.6667, 0.1095], ["Si", 0.5, 0.1667, 0.1095], ["Si", 0.6667, 0.5, 0.1095], ["Si", 0.8333, 0.8333, 0.1095], ["Si", 0.6667, 1.0, 0.1095], ["Si", 0.8333, 0.3333, 0.1095], ["Si", 0.0, 0.6667, 0.1095], ["Si", 0.0, 0.1667, 0.1095], ["C", 0.1667, 0.6667, 0.1233], ["C", 0.3333, 0.0, 0.1233], ["C", 0.1667, 0.1667, 0.1233], ["C", 0.3333, 0.5, 0.1233], ["C", 0.5, 0.8333, 0.1233], ["C", 0.5, 0.3333, 0.1233], ["C", 0.6667, 0.6667, 0.1233], ["C", 0.8333, 0.0, 0.1233], ["C", 0.6667, 0.1667, 0.1233], ["C", 0.8333, 0.5, 0.1233], ["C", 0.0, 0.8333, 0.1233], ["C", 0.0, 0.3333, 0.1233], ["Si", 0.1667, 0.6667, 0.1643], ["Si", 0.3333, 0.0, 0.1643], ["Si", 0.1667, 0.1667, 0.1643], ["Si", 0.3333, 0.5, 0.1643], ["Si", 0.5, 0.8333, 0.1643], ["Si", 0.5, 0.3333, 0.1643], ["Si", 0.6667, 0.6667, 0.1643], ["Si", 0.8333, 0.0, 0.1643], ["Si", 0.6667, 0.1667, 0.1643], ["Si", 0.8333, 0.5, 0.1643], ["Si", 0.0, 0.8333, 0.1643], ["Si", 0.0, 0.3333, 0.1643], ["C", 1.0, 0.5, 0.1779], ["C", 0.1667, 0.8333, 0.1779], ["C", 0.0, 0.0, 0.1779], ["C", 0.1667, 0.3333, 0.1779], ["C", 0.3333, 0.6667, 0.1779], ["C", 0.3333, 0.1667, 0.1779], ["C", 0.5, 0.5, 0.1779], ["C", 0.6667, 0.8333, 0.1779], ["C", 0.5, 1.0, 0.1779], ["C", 0.6667, 0.3333, 0.1779], ["C", 0.8333, 0.6667, 0.1779], ["C", 0.8333, 0.1667, 0.1779], ["Si", 1.0, 0.5, 0.2191], ["Si", 0.1667, 0.8333, 0.2191], ["Si", 0.0, 0.0, 0.2191], ["Si", 0.1667, 0.3333, 0.2191], ["Si", 0.3333, 0.6667, 0.2191], ["Si", 0.3333, 0.1667, 0.2191], ["Si", 0.5, 0.5, 0.2191], ["Si", 0.6667, 0.8333, 0.2191], ["Si", 0.5, 1.0, 0.2191], ["Si", 0.6667, 0.3333, 0.2191], ["Si", 0.8333, 0.6667, 0.2191], ["Si", 0.8333, 0.1667, 0.2191], ["C", 0.1667, 0.6667, 0.2328], ["C", 0.3333, 0.0, 0.2328], ["C", 0.1667, 0.1667, 0.2328], ["C", 0.3333, 0.5, 0.2328], ["C", 0.5, 0.8333, 0.2328], ["C", 0.5, 0.3333, 0.2328], ["C", 0.6667, 0.6667, 0.2328], ["C", 0.8333, 0.0, 0.2328], ["C", 0.6667, 0.1667, 0.2328], ["C", 0.8333, 0.5, 0.2328], ["C", 0.0, 0.8333, 0.2328], ["C", 0.0, 0.3333, 0.2328], ["H", 0.1667, 0.6667, 0.2561], ["H", 0.3333, 0.0, 0.2561], ["H", 0.1667, 0.1667, 0.2561], ["H", 0.3333, 0.5, 0.2561], ["H", 0.5, 0.8333, 0.2561], ["H", 0.5, 0.3333, 0.2561], ["H", 0.6667, 0.6667, 0.2561], ["H", 0.8333, 0.0, 0.2561], ["H", 0.6667, 0.1667, 0.2561], ["H", 0.8333, 0.5, 0.2561], ["H", 0.0, 0.8333, 0.2561], ["H", 0.0, 0.3333, 0.2561], ["O", 0.8312, 0.0098, 0.6843], ["N", 0.0495, 0.8571, 0.9073], ["Ga", 0.9057, 0.8888, 0.8936], ["Mg", 0.9821, 0.3034, 0.7836], ["Mg", 0.5082, 0.172, 0.9395], ["Mg", 0.8312, 0.8347, 0.6608], ["Mg", 0.1331, 0.0673, 0.7129], ["O", 0.8314, 0.1638, 0.6325], ["Mg", 0.141, 0.1036, 0.7725], ["O", 0.2988, 0.2544, 0.7337], ["Mg", 0.1167, 0.6134, 0.7514], ["Mg", 0.6789, 0.9872, 0.9444], ["Mg", 0.3345, 0.2539, 0.8645], ["O", 0.8114, 0.4962, 0.6774], ["O", 0.6499, 0.6611, 0.6787], ["N", 0.1632, 0.9307, 0.7404], ["O", 0.855, 0.9481, 0.8583], ["N", 0.9769, 0.6545, 0.7302], ["O", 0.4596, 0.587, 0.7506], ["Mg", 0.5131, 0.6849, 0.7079], ["Ga", 0.809, 0.0218, 0.7255], ["O", 0.4521, 0.1643, 0.8489], ["Ga", 0.2811, 0.4114, 0.746], ["O", 0.3246, 0.2202, 0.9066], ["Ga", 0.0222, 0.1275, 0.8391], ["O", 0.2891, 0.0539, 0.7949], ["O", 0.832, 0.6617, 0.9637], ["Mg", 0.239, 0.503, 0.8641], ["O", 0.33, 0.6766, 0.9637], ["O", 0.1772, 0.312, 0.7795], ["O", 0.8308, 0.1566, 0.9644], ["O", 0.6683, 0.8273, 0.9658], ["Mg", 0.0693, 0.6811, 0.8944], ["Mg", 0.3531, 0.347, 0.9415], ["O", 0.461, 0.5459, 0.9183], ["O", 0.0009, 0.0025, 0.9646], ["O", 0.3324, 0.6662, 0.6313], ["O", 0.788, 0.7283, 0.7681], ["N", 0.186, 0.3088, 0.8475], ["O", 0.4943, 0.8267, 0.6788], ["O", 0.8067, 0.6563, 0.8247], ["O", 0.9953, 0.3265, 0.6777], ["N", 0.6048, 0.1492, 0.7926], ["N", 0.2138, 0.6087, 0.9059], ["Ga", 0.7415, 0.3858, 0.8814], ["Ga", 0.4779, 0.2015, 0.8086], ["N", 0.9927, 0.0004, 0.6339], ["Mg", 0.9906, 0.1563, 0.9439], ["Ga", 0.6521, 0.4991, 0.6586], ["O", 0.1758, 0.8338, 0.9645], ["O", 0.5127, 0.4894, 0.9669], ["Ga", 0.6951, 0.0982, 0.819], ["Mg", 0.3107, 0.4125, 0.8123], ["Mg", 0.4913, 0.1609, 0.6563], ["Ga", 0.9557, 0.8078, 0.7478], ["Mg", 0.5025, 0.9899, 0.7033], ["O", 0.0204, 0.9912, 0.8084], ["Ga", 0.2197, 0.0252, 0.8994], ["Mg", 0.0095, 0.839, 0.9501], ["O", 0.1611, 0.8353, 0.6312], ["Ga", 0.329, 0.9649, 0.7613], ["O", 0.1682, 0.0429, 0.8595], ["Ga", 0.5026, 0.7805, 0.767], ["O", 0.7426, 0.724, 0.9063], ["Mg", 0.6466, 0.6594, 0.9457], ["O", 0.9952, 0.4979, 0.6325], ["O", 0.8815, 0.515, 0.9045], ["Ga", 0.1567, 0.0015, 0.6536], ["Ga", 0.4764, 0.2759, 0.7188], ["Mg", 0.8117, 0.8279, 0.8057], ["Ga", 0.5859, 0.59, 0.8865], ["O", 0.6097, 0.8811, 0.734], ["O", 0.3666, 0.9782, 0.9054], ["Ga", 0.1735, 0.5129, 0.9442], ["N", 0.4999, 0.3952, 0.8049], ["O", 0.3143, 0.9838, 0.6808], ["Mg", 0.814, 0.3204, 0.6578], ["Ga", 0.4178, 0.6868, 0.904], ["O", 0.6462, 0.1507, 0.6799], ["Ga", 0.493, 0.6691, 0.6538], ["O", 0.5958, 0.4379, 0.8712], ["O", 0.8892, 0.1639, 0.8162], ["O", 0.8568, 0.0335, 0.9112], ["N", 0.6454, 0.4018, 0.7394], ["O", 0.472, 0.098, 0.7351], ["Mg", 0.3374, 0.8475, 0.9416], ["Ga", 0.9829, 0.3255, 0.7162], ["Mg", 0.6706, 0.224, 0.7528], ["O", 0.1637, 0.3359, 0.6328], ["Mg", 0.8379, 0.489, 0.946], ["Mg", 0.6136, 0.532, 0.7676], ["N", 0.5925, 0.9775, 0.852], ["Ga", 0.8019, 0.5142, 0.7167], ["O", 0.5083, 0.0039, 0.9629], ["N", 0.8545, 0.2084, 0.7434], ["N", 0.1241, 0.7522, 0.8325], ["O", 0.6566, 0.8278, 0.6321], ["O", 0.4993, 0.5006, 0.6321], ["O", 0.1585, 0.6792, 0.6797], ["Mg", 0.3258, 0.8295, 0.6552], ["Ga", 0.6501, 0.4747, 0.8315], ["Mg", 0.6647, 0.9996, 0.6568], ["O", 0.0171, 0.8514, 0.6806], ["O", 0.4919, 0.3281, 0.6796], ["O", 0.0113, 0.5078, 0.9639], ["O", 0.6418, 0.2089, 0.8993], ["N", 0.1691, 0.3437, 0.9587], ["O", 0.3272, 0.1605, 0.632], ["Ga", 0.5012, 0.0646, 0.875], ["O", 0.6684, 0.329, 0.9633], ["Ga", 0.1343, 0.806, 0.7042], ["O", 0.4929, 0.9958, 0.6314], ["Mg", 0.99, 0.6603, 0.6548], ["Mg", 0.3259, 0.3409, 0.6601], ["Ga", 0.7117, 0.9664, 0.8823], ["Mg", 0.1684, 0.5095, 0.6602], ["Ga", 0.152, 0.9406, 0.8265], ["O", 0.799, 0.418, 0.8414], ["O", 0.9621, 0.0002, 0.7402], ["O", 0.6572, 0.336, 0.6323], ["N", 0.3227, 0.7833, 0.7699], ["Ga", 0.2195, 0.695, 0.8052], ["O", 0.158, 0.1652, 0.6773], ["O", 0.5597, 0.8778, 0.9107], ["Ga", 0.9412, 0.5902, 0.8222], ["O", 0.3538, 0.1771, 0.9636], ["O", 0.1506, 0.4666, 0.7334], ["O", 0.3176, 0.6137, 0.8217], ["Ga", 0.9951, 0.1571, 0.6566], ["O", 0.0294, 0.5253, 0.792], ["O", 0.6124, 0.8165, 0.8014], ["N", 0.4748, 0.6483, 0.866], ["O", 0.8216, 0.661, 0.6327], ["Ga", 0.5054, 0.7725, 0.8359], ["O", 0.3529, 0.5263, 0.6797]]}, "definitions": "The barrier for holes is the channel's valence edge less the insulator's, and that for electrons is the insulator's conduction edge less the channel's. By our own rule, the glass's valence edge passes over one filled level for every 20 anions, which in oxides usually puts it 0.2 to 0.7 eV under the highest, and with nitrogen can put it further. Its conduction edge passes over up to as many empty levels that are spread over fewer than ten atoms.", "run_times": ["r²SCAN and HSE06 on the channel's crystal (8 atoms): 8 s on 16 vCPUs (Intel Xeon).", "melt, quench and vibrations of the glass with PET-MAD, 6 runs (128 atoms): 1,529 to 3,275 s each on 4 vCPUs (AMD EPYC, Intel Xeon).", "r²SCAN relaxation of the glass in the DFT code, 6 runs (128 atoms): 129 to 700 s each on 16 vCPUs (AMD EPYC, Intel Xeon).", "levels of the glass in the DFT code, once with HSE06 and twice with dielectric-dependent PBE0, 6 runs (128 atoms): 369 to 1,504 s each on 16 vCPUs (AMD EPYC, Intel Xeon).", "melt and quench of the insulator on the channel with PET-MAD, 10 runs (303 atoms): 773 to 2,758 s each on 16 vCPUs (AMD EPYC, Intel Xeon).", "r²SCAN relaxation of the stack in the DFT code, 10 runs (399 atoms): 201 to 541 s each on 16 vCPUs (AMD EPYC, Intel Xeon)."]}